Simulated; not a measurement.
{"formula": "C11H11ClN4O2", "space_group": "Cc", "property": "relaxed structure and formation energy", "method": {"name": "r²SCAN+rVV10", "program": "dft", "known_error": "On molecular and organic crystals with hydrogen in our tests, none with a Hubbard U, it put 14 formation energies 0.1 eV per atom below their measured enthalpies, and made volumes 5% too small, on average. Its competing phases and elements may have used any of our builds. Put on one zero, their energies agreed within 0.13 meV per atom in nine of ten, but about one magnetic run in fifty ended in another state."}, "notes": ["The hull is built from a list of measured and predicted phases of these elements, in the same method. Most of those were relaxed by a learned potential and then loosely by DFT, which in a few left the potential's cell as it was.", "The formation energy leaves out zero-point energy, which matters with so much hydrogen, and in our tests those of compounds rich in N–H bonds lay 0.06 to 0.19 eV per atom below their measured enthalpies.", "The cohesive energy is relative to free atoms, and not to free molecules.", "An organic compound can lie far above the hull and still keep, since its bonds change only over high barriers.", "The groups are judged by their atoms' distances, and leave out bonds to metals.", "A label such as C1 counts that element's sites, in the structure's order.", "The formation energy is relative to graphite, H₂ molecules, O₂ molecules, N₂ molecules and Cl₂ molecules.", "Our list of phases has no other structure of this formula, so none was compared.", "In a crystal of molecules, the gap in r²SCAN+rVV10 was typically 35 to 45% narrower than by G₀W₀ in our tests."], "values": {"formation_energy_eV_per_atom": -0.225, "energy_above_hull_meV_per_atom": 218, "cohesive_energy_eV_per_atom": 4.94, "band_gap_eV": 3.3, "gap_is_direct": false, "least_direct_gap_eV": 3.31, "density_g_per_cm3": 1.6, "volume_Å3_per_atom": 9.56, "magnetic_order": "none", "covalent_groups_of_non_metals_per_formula_unit": {"C11H11ClN4O2": 1}, "dimensions_of_bonding": 0, "is_polar": true, "nearest_neighbours_Å": {"H–N": 1.02, "C–H": 1.08, "C–O": 1.22, "C–N": 1.3, "C–C": 1.38, "C–Cl": 1.74}, "neighbours": {"C1": "1 N at 1.39 Å and 2 C at 1.40 Å", "C2, C3, C4 and C6": "1 H at 1.08 Å and 2 C at 1.38 to 1.40 Å (C–C–C 118 to 121°)", "C5": "2 C at 1.38 and 1.39 Å (123° apart) and 1 Cl at 1.74 Å", "C7": "3 H at 1.09 Å and 1 N at 1.44 Å", "C8": "2 H at 1.09 and 1.10 Å (108° apart), 1 N at 1.44 Å and 1 C at 1.51 Å (N–C–C 103°)", "C9": "1 O at 1.22 Å, 1 N at 1.37 Å and 1 C at 1.51 Å", "C10": "3 N (1 at 1.30, 1 at 1.34 and 1 at 1.39 Å)", "C11": "1 O at 1.24 Å and 2 N at 1.37 Å", "H1, H2, H3, H4, H5, H6, H7, H8 and H11": "1 C at 1.08 to 1.10 Å", "H9": "1 N at 1.02 Å, facing 1 O at 2.03 Å (N–H···O 120°)", "H10": "1 N at 1.02 Å, facing 1 O at 1.89 Å (N–H···O 165°)", "O1 and O2": "1 C at 1.22 to 1.24 Å", "N1": "3 C (1 at 1.34 and 2 at 1.44 Å)", "N2 and N4": "1 H at 1.02 Å and 2 C at 1.37 to 1.39 Å (C–N–C 112 to 130°)", "N3": "2 C at 1.30 and 1.37 Å (120° apart)", "Cl": "1 C at 1.74 Å"}, "lowest_mixture_of_other_formulas": [{"formula": "NH4CH2O2N", "space_group": "Ibam", "share_of_atoms": 0.379, "formation_energy_eV_per_atom": -0.731, "structure_is_from": "the Materials Project"}, {"formula": "C", "share_of_atoms": 0.328}, {"formula": "NH4Cl", "space_group": "P-43m", "share_of_atoms": 0.207, "formation_energy_eV_per_atom": -0.706, "structure_is_from": "the Materials Project"}, {"formula": "C3H6N6", "space_group": "P2_1/c", "share_of_atoms": 0.086, "formation_energy_eV_per_atom": -0.23}], "energy_above_that_mixture_meV_per_atom": 218}, "structure": {"cell": {"a": 12.702, "b": 7.639, "c": 11.716, "beta": 102.71}, "sites": [["C", "4a", 0, 0.0071, 0], ["C", "4a", 0.004, 0.1144, 0.5908], ["C", "4a", 0.0471, 0.0352, 0.4064], ["C", "4a", 0.0552, 0.2738, 0.5884], ["C", "4a", 0.0965, 0.1971, 0.4067], ["C", "4a", 0.103, 0.3177, 0.4962], ["C", "4a", 0.2454, 0.1933, 0.0608], ["C", "4a", 0.2573, 0.3352, 0.8684], ["C", "4a", 0.3173, 0.2808, 0.7759], ["C", "4a", 0.3383, 0.0674, 0.9157], ["C", "4a", 0.4313, 0.1944, 0.4347], ["H", "4a", 0.0447, 0.0563, 0.8359], ["H", "4a", 0.0557, 0.3673, 0.6581], ["H", "4a", 0.1425, 0.4424, 0.4937], ["H", "4a", 0.1644, 0.2481, 0.048], ["H", "4a", 0.171, 0.3523, 0.8309], ["H", "4a", 0.2442, 0.0596, 0.0924], ["H", "4a", 0.2894, 0.4594, 0.908], ["H", "4a", 0.301, 0.2722, 0.1254], ["H", "4a", 0.4067, 0.0434, 0.7699], ["H", "4a", 0.4092, 0.3264, 0.5769], ["H", "4a", 0.4651, 0.417, 0.1617], ["O", "4a", 0.3276, 0.3653, 0.691], ["O", "4a", 0.4699, 0.1833, 0.3463], ["N", "4a", 0.2771, 0.1914, 0.95], ["N", "4a", 0.3582, 0.1183, 0.8083], ["N", "4a", 0.3698, 0.0724, 0.4765], ["N", "4a", 0.4464, 0.3367, 0.5083], ["Cl", "4a", 0.1487, 0.2517, 0.2857]], "relaxed_in": "r²SCAN+rVV10", "before_relaxation": {"source": "a measured one from the Crystallography Open Database", "space_group": "Cc", "cell": {"a": 12.85, "b": 7.693, "c": 11.962, "beta": 101.32}, "sites": [["C", "4a", 0, 0.0156, 0], ["C", "4a", 0.0052, 0.1029, 0.5904], ["C", "4a", 0.0466, 0.0277, 0.4071], ["C", "4a", 0.0571, 0.2609, 0.5888], ["C", "4a", 0.0972, 0.1878, 0.4082], ["C", "4a", 0.1048, 0.3055, 0.4973], ["C", "4a", 0.2487, 0.2016, 0.061], ["C", "4a", 0.2601, 0.3375, 0.8695], ["C", "4a", 0.3191, 0.279, 0.7779], ["C", "4a", 0.3408, 0.0726, 0.9178], ["C", "4a", 0.4322, 0.1882, 0.4364], ["H", "4a", 0.0464, 0.0624, 0.8376], ["H", "4a", 0.0587, 0.3604, 0.653], ["H", "4a", 0.1457, 0.428, 0.4944], ["H", "4a", 0.1691, 0.2517, 0.0525], ["H", "4a", 0.1762, 0.354, 0.8311], ["H", "4a", 0.252, 0.074, 0.0983], ["H", "4a", 0.2901, 0.4625, 0.9051], ["H", "4a", 0.2992, 0.2876, 0.1185], ["H", "4a", 0.4086, 0.0421, 0.7745], ["H", "4a", 0.4089, 0.3176, 0.5756], ["H", "4a", 0.4661, 0.4316, 0.1597], ["O", "4a", 0.3282, 0.3591, 0.6926], ["O", "4a", 0.4708, 0.1785, 0.3491], ["N", "4a", 0.2806, 0.1974, 0.9515], ["N", "4a", 0.3607, 0.119, 0.8113], ["N", "4a", 0.3715, 0.0651, 0.4784], ["N", "4a", 0.4459, 0.3289, 0.5084], ["Cl", "4a", 0.1504, 0.2432, 0.2901]]}}, "measured": ["Measured at 100 K: a = 12.850 Å, b = 7.693 Å, c = 11.962 Å and β = 101.32° (Chem.Commun., 2013; COD 7110160). The relaxed volume is 4.4% smaller. In the measured cell, the relaxed fractional coordinates put every atom but H within 0.10 Å of its measured place, and every H within 0.16 Å. A measured place of H is often rough, above all where it was found with X-rays, which hardly see H and put it too near the atom that it is bonded to."], "notes_on_the_results": {"notes": ["DFT reaches this structure both by itself and after a learned potential has taken the relaxation's first steps. No distortion of lower symmetry was looked for, except any that an order of spins or orbitals brings, so the crystal may be unstable against one.", "The strongest bonds, judged by their lengths, form separate C₁₁H₁₁O₂N₄Cl groups, and the shortest contact between those is H–O at 1.89 Å. Between atoms other than H it is O–N at 2.89 Å.", "No moments survive from a start with parallel spins.", "The band gap is indirect, from the zone-boundary point k = (0.5, 0.5, 0) to a point near k = (0.06, 0.61, −0.06). At their nearest, the two edges' k-points lie 0.25 Å⁻¹ apart. The least direct gap lies at the zone-boundary point k = (0.5, 0.5, −0.5). Here k is in the reciprocal axes of the conventional cell."]}, "run_times": {"relaxation_and_ground_state": ["The learned potential PET-MAD, first guess at the structure, which DFT may not use (58 atoms): 52 s on 4 vCPUs (AMD EPYC).", "r²SCAN+rVV10 single point, 2 runs (58 atoms, 18 k-points, spin-polarised): 28 s each on 16 vCPUs (Intel Xeon).", "r²SCAN+rVV10 relaxation, 4 runs (58 atoms): from 11 s (18 k-points, 2 steps) to 2.0 min (18 k-points, 15 steps) on 16 vCPUs, summing to 3.4 min.", "r²SCAN+rVV10 single point with band energies, 2 runs (58 atoms, 18 k-points): 25 s (bands at 56 k-points) and 47 s (bands at 38 k-points) on 16 vCPUs.", "Together these used 91 vCPU-minutes."]}}